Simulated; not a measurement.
{"formula": "Zr6C2O3N", "space_group": "C2/m", "property": "orbital make-up of the electronic states", "method": {"name": "r²SCAN, with Löwdin's projections of the states", "program": "our DFT code", "known_error": "In our tests on 61 crystals, our DFT code and VASP agreed within 0.05 eV on a centre and 1 point on a share nine times in ten, but another choice of orbitals often changes a share by 10 to 60% of itself, and typically moves a centre by 0.1 eV, or by 0.3 for an early metal's d and 0.7 for a metal's p."}, "notes": ["Our DFT code projects the states on free atoms' orbitals, made orthogonal by Löwdin's method, and our own script averages over energy, so counts and shares are approximate.", "A shell's centre is the mean energy of the middle 80% of its filled states, over all its element's atoms, and its marks are the means around their 10% and 90% points. Its count includes its share of the bonds, so a formally empty shell has one too.", "What a shell has below the lowest energy that is counted, as in the 2s bands of N, O and F, is left out, so its count can be short.", "Energies are from the Fermi level, and states are counted down to −12 eV. A shell may have gaps between its marks, so its centre is a mean and needn't be a level. Weight in a distant band can pull a mark far out, and the centre too.", "Densities of states are of both spins, and are converged to about 5%, except beside narrow peaks and in dips. Those at the Fermi level are averaged over about 0.1 eV, so beside a steep edge they take in its tail.", "The rest of the states lies in shells that aren't named, such as most elements' outer s, or in no orbital, as between the atoms. Most metals' empty p shells aren't projected on, so their neighbours' counts and shares take in part of that weight."], "values": {"filled_shells": {"Zr 4d": {"electrons_per_atom": 2.7, "centre_eV": -4.05, "lower_mark_eV": -8.4, "upper_mark_eV": -0.6}, "C 2p": {"electrons_per_atom": 3.3, "centre_eV": -4.15, "lower_mark_eV": -5.2, "upper_mark_eV": -3.3}, "O 2p": {"electrons_per_atom": 5.0, "centre_eV": -6.9, "lower_mark_eV": -7.7, "upper_mark_eV": -4.9}, "N 2p": {"electrons_per_atom": 4.1, "centre_eV": -5.59, "lower_mark_eV": -6.8, "upper_mark_eV": -4.6}}, "states_at_the_fermi_level_per_eV_per_atom": 0.31, "mean_states_per_eV_per_atom_in_ranges_from_the_fermi_level": {"−1.5 to 0 eV": 0.25, "−0.3 to 0 eV": 0.27, "0 to 0.3 eV": 0.36, "0 to 1.5 eV": 0.39}, "shares_at_the_fermi_level_percent": {"Zr 4d": 86, "O 2p": 6, "C 2p": 3, "N 2p": 1, "the rest": 3}, "states_at_the_fermi_level_per_eV_per_atom_of_its_element": {"Zr 4d": 0.54, "C 2p": 0.059, "O 2p": 0.076, "N 2p": 0.048}}, "structure": {"cell": {"a": 5.663, "b": 9.807, "c": 5.715, "beta": 109.3}, "sites": [["Zr", "4i", 0.241, 0, 0.2286], ["Zr", "8j", 0.2443, 0.3321, 0.2294], ["C", "4g", 0, 0.1666, 0], ["O", "2c", 0, 0, 0.5], ["O", "4h", 0, 0.332, 0.5], ["N", "2b", 0, 0.5, 0]], "relaxed_in": "r²SCAN", "starting_structure": "a calculated one from the Alexandria database"}, "ground_state": {"method": "r²SCAN", "program": "our DFT code", "energy_above_hull_meV_per_atom": 66, "magnetic_order": "none"}, "notes_on_the_results": {"notes": ["Within 1.5 eV of the Fermi level the density of states, per eV and atom and averaged over about 0.1 eV, is highest (0.50) at +1.35 eV. Within 1.5 eV of the Fermi level it is lowest (0.23) at the lower end of that range."]}, "run_times": {"this_property": ["Our DFT code, r²SCAN single point with density of states (12 atoms, 448 k-points, 2,352-point k-mesh for the density of states): 32 s on 16 vCPUs (AMD EPYC)."]}}